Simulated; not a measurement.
{"series": "the dangling bond left at site 129 in a stack of SiO₂ on Si(110), and in stacks of the same bonding, by the channel's share of Ge", "what_changes": "the channel's share of Ge", "about": "These values are gathered from the members' own records, and the series may have further members that aren't given here. A pair of members is compared in the methods that have both. The methods disagree on it if two put it in opposite orders, each by more than any stated margin, and it's otherwise too close to tell if one is within that margin. Signs are counted likewise. A percentage is null where the mean size is within the margin. Agreement between methods doesn't show that they're right.", "quantities": [{"quantity": "the level 0/−1, in eV over the valence edge that each member names", "methods_and_checks": ["Plane-wave PAW DFT, with waves that fade out about a cutoff of 510 eV and end at 561, the one k-point (¼, ¼, ¼) and 0.01 eV of Gaussian smearing. The meta-GGA r²SCAN and the screened hybrid HSE06 each relaxed all the atoms, at a fixed lattice. Each cell is a periodic stack of 200 to 350 atoms or so, and a charge's images are corrected for in a model of layered dielectrics. Each charge has the lowest form that a search found near that site with the charge kept at the defect. Where a level lies outside the stack's gap, one of its charges is only metastable, and may lie several eV over a form that gives its carrier to the bands. A layer's band edges are calculated apart, in the same functional on a k-mesh, and lined up by the potential at its inner atoms. They are the bulk material's, and lack a thin layer's confinement, though a monolayer's are those of the lone sheet. A crystal's have r²SCAN's shift from spin–orbit coupling, which nothing else has, and a glass's lie in the tails of its bands. Against 10 measured levels of dangling bonds at Si and SiC under SiO₂, HSE06 was 0.58 eV off on average (28% of the gap). That failed our check, as it did no better between like cases than predicting no change. On Si its +1/0 levels were on average 0.31 eV too low (28%), and its 0/−1 levels 0.13 eV too high (12%). On SiC those of a C adatom over a second-layer C, which may not be the measured centre, were 2.01 eV too high (62%). Against 46 measured levels of main-group defects in bulk crystals, placed in the middle of such stacks' channels, HSE06 gave a value for 43, and was 0.13 eV off on average (7% of the gap). That missed our marks, but beat predicting no change between like cases. Against 24 measured levels of transition metals placed likewise, HSE06 was 0.18 eV off on average (13% of the gap). That passed our check. Against 9 measured levels in insulators, which are less surely assigned, HSE06 gave a value for 7, and was 0.54 eV off on average (8% of the insulator's calculated gap), mostly too low. That missed our marks, but beat predicting no change between like cases. Against 36 measured valence offsets at insulators, HSE06 was 0.73 eV off on average (36% of their size), mostly too low. That missed our marks, but beat predicting no change between like cases. HSE06's isotropic hyperfine couplings were a median of 22% from 9 measured ones. That missed our marks, but beat predicting no change between like cases."], "members": [{"member": "0%: a dangling bond on O, backed by one Si, 5.8 Å into the amorphous SiO₂ from interface 1, Si(110) under SiO₂ (at H129), from the valence edge of Si", "HSE06": -0.41, "HISS": -0.14, "TASK": -0.36}, {"member": "25%: a dangling bond on O, backed by one Si, 5.8 Å into the amorphous SiO₂ from interface 1, strained Si₀.₇₅Ge₀.₂₅(110) under SiO₂ (at H129), from the valence edge of Si₀.₇₅Ge₀.₂₅", "HSE06": -0.7, "HISS": -0.45, "TASK": -0.58}], "agreement": {"margin": 0.05, "HISS against HSE06": {"on_each_member's_sign": {"agree": 2, "disagree": 0}, "on_each_pair's_order": {"agree": 1, "disagree": 0}, "mean_difference": 0.26, "mean_absolute_difference_as_percent_of_the_mean_size": 46.8, "mean_absolute_difference_in_changes_between_members_as_percent_of_their_mean_size": 6.9}, "TASK against HSE06": {"on_each_member's_sign": {"agree": 2, "disagree": 0}, "on_each_pair's_order": {"agree": 1, "disagree": 0}, "mean_difference": 0.085, "mean_absolute_difference_as_percent_of_the_mean_size": 15.3, "mean_absolute_difference_in_changes_between_members_as_percent_of_their_mean_size": 24.1}}}, {"quantity": "the formation energy of charge 0, in eV, from the site with its H, with atoms exchanged with their elements", "methods_and_checks": ["Plane-wave PAW DFT, with waves that fade out about a cutoff of 510 eV and end at 561, the one k-point (¼, ¼, ¼) and 0.01 eV of Gaussian smearing. The meta-GGA r²SCAN and the screened hybrid HSE06 each relaxed all the atoms, at a fixed lattice. Each cell is a periodic stack of 200 to 350 atoms or so, and a charge's images are corrected for in a model of layered dielectrics. Each charge has the lowest form that a search found near that site with the charge kept at the defect. Where a level lies outside the stack's gap, one of its charges is only metastable, and may lie several eV over a form that gives its carrier to the bands. A layer's band edges are calculated apart, in the same functional on a k-mesh, and lined up by the potential at its inner atoms. They are the bulk material's, and lack a thin layer's confinement, though a monolayer's are those of the lone sheet. A crystal's have r²SCAN's shift from spin–orbit coupling, which nothing else has, and a glass's lie in the tails of its bands. Against 10 measured levels of dangling bonds at Si and SiC under SiO₂, HSE06 was 0.58 eV off on average (28% of the gap). That failed our check, as it did no better between like cases than predicting no change. On Si its +1/0 levels were on average 0.31 eV too low (28%), and its 0/−1 levels 0.13 eV too high (12%). On SiC those of a C adatom over a second-layer C, which may not be the measured centre, were 2.01 eV too high (62%). Against 46 measured levels of main-group defects in bulk crystals, placed in the middle of such stacks' channels, HSE06 gave a value for 43, and was 0.13 eV off on average (7% of the gap). That missed our marks, but beat predicting no change between like cases. Against 24 measured levels of transition metals placed likewise, HSE06 was 0.18 eV off on average (13% of the gap). That passed our check. Against 9 measured levels in insulators, which are less surely assigned, HSE06 gave a value for 7, and was 0.54 eV off on average (8% of the insulator's calculated gap), mostly too low. That missed our marks, but beat predicting no change between like cases. Against 36 measured valence offsets at insulators, HSE06 was 0.73 eV off on average (36% of their size), mostly too low. That missed our marks, but beat predicting no change between like cases. HSE06's isotropic hyperfine couplings were a median of 22% from 9 measured ones. That missed our marks, but beat predicting no change between like cases."], "members": [{"member": "0%: a dangling bond on O, backed by one Si, 5.8 Å into the amorphous SiO₂ from interface 1, Si(110) under SiO₂ (at H129), from the valence edge of Si", "HSE06": 3.21, "HISS": 3.24}, {"member": "25%: a dangling bond on O, backed by one Si, 5.8 Å into the amorphous SiO₂ from interface 1, strained Si₀.₇₅Ge₀.₂₅(110) under SiO₂ (at H129), from the valence edge of Si₀.₇₅Ge₀.₂₅", "HSE06": 3.21, "HISS": 3.24}], "agreement": {"margin": 0.05, "HISS against HSE06": {"on_each_member's_sign": {"agree": 2, "disagree": 0}, "on_each_pair's_order": {"agree": 0, "disagree": 0, "too_close_to_tell": 1}, "mean_difference": 0.03, "mean_absolute_difference_as_percent_of_the_mean_size": 0.9, "mean_absolute_difference_in_changes_between_members_as_percent_of_their_mean_size": null}}}, {"quantity": "the formation energy of charge −1, in eV, from the site with its H, with atoms exchanged with their elements and the Fermi level at the valence edge that each member names", "methods_and_checks": ["Plane-wave PAW DFT, with waves that fade out about a cutoff of 510 eV and end at 561, the one k-point (¼, ¼, ¼) and 0.01 eV of Gaussian smearing. The meta-GGA r²SCAN and the screened hybrid HSE06 each relaxed all the atoms, at a fixed lattice. Each cell is a periodic stack of 200 to 350 atoms or so, and a charge's images are corrected for in a model of layered dielectrics. Each charge has the lowest form that a search found near that site with the charge kept at the defect. Where a level lies outside the stack's gap, one of its charges is only metastable, and may lie several eV over a form that gives its carrier to the bands. A layer's band edges are calculated apart, in the same functional on a k-mesh, and lined up by the potential at its inner atoms. They are the bulk material's, and lack a thin layer's confinement, though a monolayer's are those of the lone sheet. A crystal's have r²SCAN's shift from spin–orbit coupling, which nothing else has, and a glass's lie in the tails of its bands. Against 10 measured levels of dangling bonds at Si and SiC under SiO₂, HSE06 was 0.58 eV off on average (28% of the gap). That failed our check, as it did no better between like cases than predicting no change. On Si its +1/0 levels were on average 0.31 eV too low (28%), and its 0/−1 levels 0.13 eV too high (12%). On SiC those of a C adatom over a second-layer C, which may not be the measured centre, were 2.01 eV too high (62%). Against 46 measured levels of main-group defects in bulk crystals, placed in the middle of such stacks' channels, HSE06 gave a value for 43, and was 0.13 eV off on average (7% of the gap). That missed our marks, but beat predicting no change between like cases. Against 24 measured levels of transition metals placed likewise, HSE06 was 0.18 eV off on average (13% of the gap). That passed our check. Against 9 measured levels in insulators, which are less surely assigned, HSE06 gave a value for 7, and was 0.54 eV off on average (8% of the insulator's calculated gap), mostly too low. That missed our marks, but beat predicting no change between like cases. Against 36 measured valence offsets at insulators, HSE06 was 0.73 eV off on average (36% of their size), mostly too low. That missed our marks, but beat predicting no change between like cases. HSE06's isotropic hyperfine couplings were a median of 22% from 9 measured ones. That missed our marks, but beat predicting no change between like cases."], "members": [{"member": "0%: a dangling bond on O, backed by one Si, 5.8 Å into the amorphous SiO₂ from interface 1, Si(110) under SiO₂ (at H129), from the valence edge of Si", "HSE06": 2.8, "HISS": 3.1, "r²SCAN": 2.42}, {"member": "25%: a dangling bond on O, backed by one Si, 5.8 Å into the amorphous SiO₂ from interface 1, strained Si₀.₇₅Ge₀.₂₅(110) under SiO₂ (at H129), from the valence edge of Si₀.₇₅Ge₀.₂₅", "HSE06": 2.51, "HISS": 2.79, "r²SCAN": 2.16}], "agreement": {"margin": 0.05, "all methods": {"on_each_member's_sign": {"agree": 2, "disagree": 0}, "on_each_pair's_order": {"agree": 1, "disagree": 0}}, "HISS against HSE06": {"on_each_member's_sign": {"agree": 2, "disagree": 0}, "on_each_pair's_order": {"agree": 1, "disagree": 0}, "mean_difference": 0.29, "mean_absolute_difference_as_percent_of_the_mean_size": 10.9, "mean_absolute_difference_in_changes_between_members_as_percent_of_their_mean_size": 6.9}, "r²SCAN against HSE06": {"on_each_member's_sign": {"agree": 2, "disagree": 0}, "on_each_pair's_order": {"agree": 1, "disagree": 0}, "mean_difference": -0.365, "mean_absolute_difference_as_percent_of_the_mean_size": 13.7, "mean_absolute_difference_in_changes_between_members_as_percent_of_their_mean_size": 10.3}}}]}